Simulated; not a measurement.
{"formula": "Te2O5", "space_group": "P2_1", "property": "point defect", "of": {"defect": "Te vacancy", "site_is_one_of": [["Te", "2a", 0.1378, 0, 0.3785], ["Te", "2a", 0.2562, 0.3866, 0.0106]]}, "method": {"name": "DD-RSH-CAM supercell at one k-point, with the atoms held where r²SCAN left them after a search in PBEsol, and corrected for its size", "program": "VASP 6.6.1, with our DFT code for the band gap and the permittivities, and pydefect 0.10.1 for the correction", "known_error": "Seven anion vacancies' levels were 0.2 eV from measured ones on average."}, "notes": ["Charges from +2 to −2 were calculated, in a supercell of 56 atoms whose images lie 9.5 Å apart. There, at one mean-value k-point, away from Γ, VASP relaxed 18 defect structures with PBEsol, and then, with r²SCAN, the best at each charge that the defect held. A relaxation stops, often at its first step in the second functional, once it is predicted to gain under 4 meV more in the first or 8 meV in the second, and that gain is counted. One that runs out of steps may have up to 50 meV left. The size correction (after Kumagai and Oba) uses a static permittivity of 8.6 to 18.9 by axis.", "Each charge's spin was chosen in PBEsol, at a k-point that splits degenerate levels, so a higher one may be the true one. Only the nearest neighbours are listed, so longer bonds may be left out.", "The remaining notes are on the crystal's structure and ground state.", "The gap in r²SCAN is typically 20 to 30% too narrow, by our tests."], "caution": "Some of these results are doubtful; see the notes after them.", "values": {"host_band_gap_eV": 4.28, "stable_charges": [2, 1, 0, -1, -2], "further_charges_may_be_stable": true, "transition_levels": [{"charges": "+2/+1", "above_valence_band_eV": 2.44, "below_conduction_band_eV": 1.83}, {"charges": "+1/0", "above_valence_band_eV": 2.59, "below_conduction_band_eV": 1.68}, {"charges": "0/-1", "above_valence_band_eV": 2.66, "below_conduction_band_eV": 1.62}, {"charges": "-1/-2", "above_valence_band_eV": 3.24, "below_conduction_band_eV": 1.03}]}, "structure": {"cell": {"a": 5.411, "b": 4.73, "c": 8.029, "beta": 103.83}, "sites": [["Te", "2a", 0.1378, 0, 0.3785], ["Te", "2a", 0.2562, 0.3866, 0.0106], ["O", "2a", 0.0336, 0.6477, 0.0966], ["O", "2a", 0.1223, 0.3467, 0.4885], ["O", "2a", 0.1676, 0.5798, 0.7932], ["O", "2a", 0.333, 0.2078, 0.2238], ["O", "2a", 0.4692, 0.1464, 0.9085]], "relaxed_in": "r²SCAN", "starting_structure": "a measured one from the Crystallography Open Database"}, "ground_state": {"method": "r²SCAN", "program": "our DFT code", "energy_above_hull_meV_per_atom": 0, "magnetic_order": "none"}, "notes_on_the_results": {"notes": ["VASP then ran DD-RSH-CAM on five of the defect's structures and on the perfect cell, with the atoms held. Those are the states that were stable in r²SCAN or might become so, and the hybrid hasn't tested any other charge. The valence-band top is the perfect cell's highest level, moved by r²SCAN's step from its k-point to the true top, and the gap of 4.3 eV is DD-RSH-CAM's by our DFT code. These values leave out spin–orbit coupling, which hardly changes the ground state's gap. DD-RSH-CAM's share of exact exchange falls from 100% at short range to 23% at long range, which is the inverse of the crystal's electronic permittivity, and is half way between at 0.4 Å.", "As the Fermi level rises through the gap, the defect's charge seems to go from +2 to +1, then 0, then −1, then −2. (+2/+1) lies 2.44 eV above the valence-band top and 1.83 eV below the conduction-band bottom. (+1/0) lies 2.59 eV above the valence-band top and 1.68 eV below the conduction-band bottom. (0/−1) lies 2.66 eV above the valence-band top and 1.62 eV below the conduction-band bottom. (−1/−2) lies 3.24 eV above the valence-band top and 1.03 eV below the conduction-band bottom.", "Counting from the valence-band top, the study from r²SCAN's energies, in HSE06's gap of 3.2 eV, has (+2/+1) at 1.49 eV; (+1/0) at 1.72 eV; (0/−2) at 2.08 eV. That puts (+2/+1) 1.67 eV, (+1/0) 1.45 eV and (0/−2) 1.09 eV below HSE06's conduction-band bottom.", "At a charge of 0, one O atom nearby moves 1.5 Å, and then has 1 O at 1.43 Å, while 2 other O atoms move 0.8 Å. At a charge of −1, with one unpaired electron and 64% of the atoms' spin on one O, one O atom nearby moves 1.6 Å, and then has 1 O at 1.44 Å, while 2 other O atoms move 0.8 to 1.4 Å towards the site. At a charge of +1, with one unpaired electron and 95% of the atoms' spin on two O, one O atom nearby moves 1.8 Å, and then has 1 O at 1.31 Å. At a charge of −2, its 4 nearest O (at first 1.87 to 2.09 Å away) move by up to 0.6 Å outwards and 0.3 Å inwards. At a charge of +2, with two unpaired electrons and 99% of the atoms' spin on two O, one O atom nearby moves 1.7 Å, and then has 1 O at 1.23 Å.", "At a charge of +2, DD-RSH-CAM leaves a force of 3.7 eV/Å, net of any in the perfect cell, on an atom, so that state might gain up to some tenths of an eV by relaxing.", "It didn't settle on every site, so a lower one may have been missed.", "The study in r²SCAN has these doubts, which the hybrid hasn't tested. A separate search, for the crystal's doping limits or its neutral vacancies, which our DFT code relaxed from a learned potential's guesses, found this defect lower, with a formation energy at the valence-band top of 1.40 eV at a charge of +3, 4.61 eV at 0, 11.94 eV at −3 and 14.48 eV at −4, though perhaps on another site. So a stable charge or a level may be missing or wrong here.", "The charges +1 and 0 are stable by 0.07 eV at most, which is within this method's error, so they may not all be stable. In our tests on nine oxides of Zn, Cd or main-group metals, DD-RSH-CAM's gap was always wider than the measured one, by 0.7 eV on average. So this gap may be too wide, and levels may lie nearer one edge or both than is given."]}, "run_times": {"this_property": ["Our DFT code, r²SCAN DFPT permittivity and Born charges with their ground state (14 atoms, 80 k-points, 80-point k-mesh for the density and further k-points of its own for the field's response): 22 s on 16 vCPUs (Intel Xeon).", "Our DFT code, RPA@r²SCAN dielectric matrix at one q-point with its ground state (14 atoms, 4 k-points, 832 empty bands, 150 eV screening cutoff): 43 s on 16 vCPUs (Intel Xeon).", "Our DFT code, DD-RSH-CAM single point (14 atoms, 48 k-points): 55 s on 16 vCPUs (AMD EPYC).", "Our DFT code, DD-RSH-CAM's screened stand-in single point with band energies (14 atoms, 48 k-points, bands at 2 k-points): 85 s on 16 vCPUs (AMD EPYC).", "Our DFT code, r²SCAN single point (14 atoms, 48 k-points): 6 s on 4 vCPUs (AMD EPYC).", "Our DFT code, HSE06 single point with band energies (14 atoms, 48 k-points, bands at 2 k-points): 53 s on 16 vCPUs (AMD EPYC).", "Our DFT code, r²SCAN single point with band energies (14 atoms, 90 k-points, bands at 4 k-points): 9 s on 4 vCPUs (AMD EPYC).", "Our DFT code, r²SCAN DFPT Γ-point phonons, permittivity and Born charges with their ground state (14 atoms, 80 k-points, 80-point k-mesh for the density and further k-points of its own for the field's response): 26 s on 16 vCPUs (AMD EPYC).", "pydefect, finite-size charge corrections, 21 runs: 2 to 3 s each on 4 vCPUs (AMD EPYC), summing to 46 s.", "Its runs, timed or not, include those on the perfect crystal, and the semilocal search for the defect's structures."]}}